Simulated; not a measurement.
{"stack_from_the_bottom_up": "Ru(0001) | Ru2Al3(110)", "subject": "The electrical resistance and the adhesion of a clean, sharp join of two conductors, as at the floor of a via in a chip's wiring.", "series": ["Sharp joins with Ru(0001) (what changes is the other conductor, and with it the match of the lattices)", "Sharp joins with Ru2Al3(110) (what changes is the other conductor, and with it the match of the lattices)"], "method": {"structure": "Plane-wave PAW r²SCAN in our DFT code, at 0 K, with a smooth cutoff centred on 450 eV and no spin–orbit coupling. The slab has 150 atoms and 94 Å², with vacuum beyond it and a dipole correction. Its crystals share one plane lattice, at which each bulk was relaxed along the normal. Each lead's outer planes keep that bulk's spacing, and the upper ones move as one block. The rest was relaxed with 8 k-points in the plane and 0.2 eV of Gaussian smearing, without spin.", "search": "The learned potentials PET-MAD-XS and PET-MAD proposed forms, in 360 relaxations and short anneals. Those varied each crystal's translation and twin, and the number of each lead's atoms at its face (by whole formula units), which come from or go to its bulk. 2 of 2 independent searches ended within 0.01 J/m² of PET-MAD's lowest. r²SCAN relaxed 4 forms, and the lowest that kept both leads' crystals whole is given, whose start PET-MAD had put 0.01 J/m² over its own. The faces, their terminations and orientation, and the repeat were chosen, and not searched. The interfaces were kept sharp, so mixing and reaction weren't tried.", "resistance": "Landauer transmission at zero bias between two semi-infinite perfect crystals, from plane-wave PAW DFT in our DFT code, in r²SCAN, PBEsol and LAK (the meta-GGA of Lebeda, Aschebrock and Kümmel), all on one structure. The junction's potential comes from a slab of 300 atoms, with about 15 Å or more of each crystal, k-points that span 38 Å or more, a Gaussian smearing of 0.1 eV and no search for lower electronic states. Each crystal's potential comes from a bulk run of its own. The plane waves fade out smoothly around 450 eV in r²SCAN, 360 eV in PBEsol and 570 eV in LAK. The conductance per area, G, is averaged over the electrons' energies at 300 K, with the atoms at rest, and is summed over 52 inequivalent k-points in r²SCAN, on a fixed mesh of 10×10. With G₁ and G₂ the perfect crystals' ballistic conductances, the specific resistance is 1/G − (1/G₁ + 1/G₂)/2, a formula that takes the arriving electrons' directions to be randomised. 1 fΩ m² is 10⁻¹⁵ Ω m².", "adhesion": "The work of adhesion parts two materials. A bare lead is left with a perfect, pure face, for which any atoms come from or go to its bulk. Each half keeps the stack's plane lattice, and was shaken and relaxed by r²SCAN, with no search for reconstructions. The energies are single points with 18 k-points and 0.15 eV of smearing, extrapolated to none, each with a search for lower electronic states, which tries other magnetic orders in r²SCAN only. PBEsol and RPBE use r²SCAN's structures, scaled evenly to their own mean volume of the two leads."}, "checks_and_errors": {"resistance": "This method missed its lab check. On sharp joins of 27 pairs of elemental metals, the main method differed from the resistances measured in cold, mostly sputtered multilayers by a factor of 1.8 on average, with 16 too high, and several off by over threefold. A magnet counted by a quarter of the sum of its two spins' resistances. Without the 4 pairs that mix most in those samples the mean factor was 1.6. Where two pairs' measurements differ by over 75%, it ordered them rightly 83% of the time. Through a layer of h-BN it was many orders of magnitude under the one measurement, whose transferred sheet may not have been in clean contact. We found no usable measurement for a conducting liner, a residue or a compound's join. As a second code, SIESTA with TBtrans repeated 88 of our smaller junctions in PBEsol, on the same structures and by the same formula. Of those, 53 had a liner or residue, and 81 were drawn at random. It gave no result on 2 more. It hadn't finished 2 more. Our DFT code's whole resistance differed from SIESTA's by a median 1.9%, and by at most 17%.", "adhesion": "Works of adhesion missed our lab check, on 12 similar pairs, nearly all with Cu. Clean cells at 0 K differed from the measurements, most of which were made hot, by 99% of their size on average (10 too high).", "our_tests_of_these_stacks": "In 12 stacks, longer leads with refined k-points moved the resistance by under 4%, but by 9% through graphene. In eight, denser k-points moved the work by under 1%. Relaxing 4 Å more of each lead moved the work by up to 3%, and the resistance by up to 4% in six joins and by 5, 9 and 21% through three crystalline films. In 12 joins drawn at random, a search of twice the effort from another seed found a form over 0.01 J/m² lower once, by 0.02 J/m². Another orientation can change both values far more. ", "limits": "A real join is often rough, mixed or contaminated. A small repeat has no widely spaced misfit dislocations, and fixes the crystals' orientation and strain."}, "layers_in_r²SCAN": {"lower Ru": {"crystal": "hcp", "surface_cells": 15, "principal_strains_in_the_plane_percent": [0.8, -1.7], "strain_along_the_normal_percent": 0.3}, "upper Ru2Al3": {"crystal": "Os2Al3 type", "surface_cells": 3, "principal_strains_in_the_plane_percent": [1.8, -0.8], "strain_along_the_normal_percent": -0.2, "least_angle_between_its_closest_rows_and_those_of_the_crystal_below_deg": 25}, "atoms_added_to_the_lower_and_the_upper_lead's_perfect_face": [0, 0]}, "resistance": {"by_method": {"r²SCAN": {"specific_resistance_fOhm_m2": 1.92, "conductance_per_fOhm_m2": 0.3139, "perfect_crystal's_ballistic_conductance_per_fOhm_m2": {"lower Ru": 1.7, "upper Ru2Al3": 0.516}, "percent_of_channels_reflected": {"lower Ru": 81.5, "upper Ru2Al3": 39.1}, "percent_that_must_reflect_for_want_of_a_channel_at_the_same_wavevector_of_this_cell": {"lower Ru": 70.0, "upper Ru2Al3": 0.0}, "change_in_the_resistance_on_every_other_k_point_percent": 2.0}, "PBEsol": {"specific_resistance_fOhm_m2": 1.85, "conductance_per_fOhm_m2": 0.3218, "perfect_crystal's_ballistic_conductance_per_fOhm_m2": {"lower Ru": 1.69, "upper Ru2Al3": 0.522}, "percent_of_channels_reflected": {"lower Ru": 81.0, "upper Ru2Al3": 38.3}, "percent_that_must_reflect_for_want_of_a_channel_at_the_same_wavevector_of_this_cell": {"lower Ru": 69.0, "upper Ru2Al3": 0.0}, "change_in_the_resistance_on_every_other_k_point_percent": 2.8}, "LAK": {"specific_resistance_fOhm_m2": 1.99, "conductance_per_fOhm_m2": 0.3068, "perfect_crystal's_ballistic_conductance_per_fOhm_m2": {"lower Ru": 1.71, "upper Ru2Al3": 0.514}, "percent_of_channels_reflected": {"lower Ru": 82.0, "upper Ru2Al3": 40.3}, "percent_that_must_reflect_for_want_of_a_channel_at_the_same_wavevector_of_this_cell": {"lower Ru": 70.0, "upper Ru2Al3": 0.0}, "change_in_the_resistance_on_every_other_k_point_percent": 2.9}}, "range_across_methods_as_percent_of_their_mean": 7.3, "what_it_adds_to_a_via_of_10_by_10_nm_in_r²SCAN_ohm": 19.2, "specific_resistance_if_the_join_scattered_every_electron_at_random_from_r²SCAN's_leads_fOhm_m2": 1.26}, "adhesion": {"lower Ru | upper Ru2Al3": {"work_of_adhesion_J_m2": {"r²SCAN": 4.06, "PBEsol": 4.31, "RPBE": 3.4}, "work_functions_of_the_parted_faces_in_r²SCAN_eV": {"lower half": 4.98, "upper half": 4.61}}}, "the_last_work_in_two_codes_by_r²SCAN_on_the_relaxation's_k_points_J_m2": {"VASP": 4.05, "our DFT code": 4.04}, "with_copper_for_comparison": {"Cu(111) | Ru(0001)": {"specific_resistance_fOhm_m2": {"r²SCAN": 1.05, "PBEsol": 1.06, "LAK": 1.04}, "work_of_adhesion_J_m2": {"r²SCAN": 3.33, "PBEsol": 3.56, "RPBE": 2.57}}, "Cu(111) | Ru2Al3(110)": {"specific_resistance_fOhm_m2": {"r²SCAN": 1.68, "PBEsol": 1.63, "LAK": 1.74}, "work_of_adhesion_J_m2": {"r²SCAN": 3.0, "PBEsol": 3.17, "RPBE": 2.32}}}, "bonds_and_charges_in_r²SCAN": {"lower Ru | upper Ru2Al3": {"spacing_of_the_two_first_layers_A": 2.29, "their_ranges_of_heights_A": [0.17, 0.16], "pairs_of_the_two_materials": {"Ru-Al": {"shortest_A": 2.45, "within_3.19_A": {"per_nm2": 27.6, "mean_A": 2.79}}, "Ru-Ru": {"shortest_A": 2.43, "within_3.48_A": {"per_nm2": 21.2, "mean_A": 2.91}}}, "atoms_at_the_interface": {"lower Ru": {"Ru": {"atoms": 15, "mean_bader_charge_e": -0.3}}, "upper Ru2Al3": {"Al": {"atoms": 9, "mean_bader_charge_e": 1.91}, "Ru": {"atoms": 6, "mean_bader_charge_e": -2.09}}}}, "the leads' deeper relaxed planes": {"lower Ru": {"Ru": {"atoms": 30, "mean_bader_charge_e": 0.01}}, "upper Ru2Al3": {"Al": {"atoms": 18, "mean_bader_charge_e": 1.96}, "Ru": {"atoms": 12, "mean_bader_charge_e": -2.98}}}, "net_bader_charge_e_per_nm2": {"lower Ru": -4.5, "upper Ru2Al3": 4.5}}, "structure": {"about": "The relaxed slab. Its first 30 atoms and its next 30 are perfect crystal, which the lower and the upper lead continue.", "cell_A": [[9.7132, 0.0, 0.0], [0.6223, 9.6901, 0.0], [0.0, 0.0, 33.0]], "atoms_A": [["Ru", 0.004, 0.003, 8.636], ["Ru", 0.817, 2.587, 8.636], ["Ru", 1.63, 5.171, 8.636], ["Ru", 2.444, 7.755, 8.636], ["Ru", 2.635, 0.649, 8.636], ["Ru", 3.449, 3.233, 8.636], ["Ru", 4.262, 5.817, 8.636], ["Ru", 5.076, 8.401, 8.636], ["Ru", 5.267, 1.295, 8.636], ["Ru", 6.08, 3.879, 8.636], ["Ru", 6.894, 6.463, 8.636], ["Ru", 7.707, 9.047, 8.636], ["Ru", 7.899, 1.941, 8.636], ["Ru", 8.712, 4.525, 8.636], ["Ru", 9.526, 7.109, 8.636], ["Ru", 0.954, 8.179, 6.5], ["Ru", 1.145, 1.073, 6.5], ["Ru", 1.958, 3.657, 6.5], ["Ru", 2.772, 6.241, 6.5], ["Ru", 3.585, 8.825, 6.5], ["Ru", 3.777, 1.719, 6.5], ["Ru", 4.59, 4.303, 6.5], ["Ru", 5.404, 6.887, 6.5], ["Ru", 6.217, 9.471, 6.5], ["Ru", 6.408, 2.365, 6.5], ["Ru", 7.222, 4.949, 6.5], ["Ru", 8.035, 7.533, 6.5], ["Ru", 8.226, 0.427, 6.5], ["Ru", 9.04, 3.011, 6.5], ["Ru", 9.853, 5.595, 6.5], ["Al", 4.863, 5.583, 23.821], ["Al", 1.833, 8.813, 23.821], ["Al", 7.894, 2.353, 23.821], ["Al", 2.854, 3.699, 23.821], ["Al", 9.537, 6.929, 23.821], ["Al", 5.884, 0.469, 23.821], ["Al", 9.903, 4.237, 23.821], ["Al", 6.873, 7.467, 23.821], ["Al", 3.22, 1.007, 23.821], ["Ru", 0.794, 1.767, 23.821], ["Ru", 7.476, 4.997, 23.821], ["Ru", 4.446, 8.227, 23.821], ["Ru", 2.25, 6.168, 23.821], ["Ru", 8.933, 9.399, 23.821], ["Ru", 5.28, 2.938, 23.821], ["Al", 3.348, 7.198, 25.993], ["Al", 9.409, 0.738, 25.993], ["Al", 6.378, 3.968, 25.993], ["Al", 1.339, 5.314, 25.993], ["Al", 8.021, 8.544, 25.993], ["Al", 4.369, 2.084, 25.993], ["Al", 8.388, 5.852, 25.993], ["Al", 5.358, 9.082, 25.993], ["Al", 1.705, 2.622, 25.993], ["Ru", 8.992, 3.382, 25.993], ["Ru", 5.961, 6.612, 25.993], ["Ru", 2.309, 0.152, 25.993], ["Ru", 0.735, 7.784, 25.993], ["Ru", 6.796, 1.323, 25.993], ["Ru", 3.765, 4.553, 25.993], ["Ru", 0.992, 8.238, 14.951], ["Ru", 1.131, 1.052, 14.996], ["Ru", 2.002, 3.698, 15.046], ["Ru", 2.773, 6.214, 15.067], ["Ru", 3.572, 8.792, 14.987], ["Ru", 3.685, 1.657, 15.012], ["Ru", 4.614, 4.287, 14.99], ["Ru", 5.344, 6.913, 14.971], ["Ru", 6.302, 9.545, 15.047], ["Ru", 6.405, 2.363, 14.994], ["Ru", 7.228, 4.939, 15.107], ["Ru", 8.033, 7.463, 15.074], ["Ru", 8.202, 0.44, 15.022], ["Ru", 9.048, 2.948, 14.932], ["Ru", 9.816, 5.585, 15.068], ["Ru", 0.008, 0.005, 12.878], ["Ru", 0.827, 2.592, 12.893], ["Ru", 1.618, 5.177, 12.926], ["Ru", 2.445, 7.749, 12.895], ["Ru", 2.621, 0.63, 12.885], ["Ru", 3.457, 3.231, 12.94], ["Ru", 4.256, 5.806, 12.922], ["Ru", 5.088, 8.407, 12.892], ["Ru", 5.26, 1.297, 12.937], ["Ru", 6.1, 3.896, 12.882], ["Ru", 6.886, 6.456, 12.939], ["Ru", 7.714, 9.023, 12.933], ["Ru", 7.888, 1.928, 12.899], ["Ru", 8.711, 4.522, 12.928], ["Ru", 9.53, 7.109, 12.945], ["Ru", 0.951, 8.173, 10.762], ["Ru", 1.15, 1.075, 10.768], ["Ru", 1.967, 3.664, 10.78], ["Ru", 2.772, 6.231, 10.782], ["Ru", 3.592, 8.82, 10.77], ["Ru", 3.776, 1.716, 10.78], ["Ru", 4.594, 4.297, 10.777], ["Ru", 5.407, 6.886, 10.777], ["Ru", 6.227, 9.473, 10.78], ["Ru", 6.404, 2.364, 10.78], ["Ru", 7.229, 4.954, 10.778], ["Ru", 8.035, 7.527, 10.784], ["Ru", 8.222, 0.42, 10.779], ["Ru", 9.043, 3.011, 10.774], ["Ru", 9.857, 5.592, 10.781], ["Al", 9.423, 0.733, 17.364], ["Al", 6.379, 3.978, 17.388], ["Al", 3.35, 7.198, 17.4], ["Al", 7.958, 8.619, 17.27], ["Al", 4.468, 2.118, 17.284], ["Al", 1.354, 5.241, 17.265], ["Al", 5.271, 9.044, 17.238], ["Al", 1.737, 2.555, 17.25], ["Al", 8.425, 5.923, 17.299], ["Ru", 6.004, 6.552, 17.31], ["Ru", 2.263, 0.125, 17.293], ["Ru", 8.965, 3.453, 17.304], ["Ru", 6.864, 1.347, 17.315], ["Ru", 3.744, 4.598, 17.314], ["Ru", 0.69, 7.699, 17.308], ["Al", 7.899, 2.357, 19.499], ["Al", 4.859, 5.586, 19.498], ["Al", 1.824, 8.802, 19.476], ["Al", 5.876, 0.46, 19.456], ["Al", 2.838, 3.688, 19.477], ["Al", 9.516, 6.909, 19.534], ["Al", 3.222, 1.01, 19.454], ["Al", 9.918, 4.259, 19.501], ["Al", 6.887, 7.476, 19.485], ["Ru", 4.463, 8.232, 19.467], ["Ru", 0.796, 1.794, 19.459], ["Ru", 7.498, 5.013, 19.503], ["Ru", 5.273, 2.939, 19.48], ["Ru", 2.22, 6.155, 19.488], ["Ru", 8.93, 9.372, 19.473], ["Al", 6.379, 3.968, 21.659], ["Al", 3.348, 7.197, 21.65], ["Al", 9.408, 0.738, 21.648], ["Al", 4.361, 2.078, 21.656], ["Al", 1.339, 5.315, 21.67], ["Al", 8.022, 8.543, 21.661], ["Al", 1.706, 2.622, 21.658], ["Al", 8.383, 5.847, 21.678], ["Al", 5.363, 9.087, 21.655], ["Ru", 2.314, 0.156, 21.639], ["Ru", 8.995, 3.376, 21.661], ["Ru", 5.957, 6.618, 21.656], ["Ru", 3.765, 4.548, 21.653], ["Ru", 0.74, 7.791, 21.667], ["Ru", 6.789, 1.319, 21.646]]}, "run_times": ["r²SCAN relaxation of a bulk crystal, in our DFT code, 2 runs (2 to 5 atoms): 7 to 29 s each on 8 vCPUs (AMD EPYC).", "r²SCAN relaxation of the bulk crystals on their common plane lattice, in our DFT code (5 atoms): 187 s on 16 vCPUs (Intel Xeon).", "search for the stack's forms with the learned potentials PET-MAD-XS and PET-MAD, 2 runs (150 atoms): 489 to 509 s each on 16 vCPUs (AMD EPYC).", "r²SCAN relaxation of the stack, in our DFT code, 4 runs (149 to 150 atoms): 191 to 4,305 s each on 32 vCPUs (AMD EPYC, Intel Xeon).", "r²SCAN single point of a strained bulk crystal, in our DFT code (2 atoms): 34 s on 16 vCPUs (AMD EPYC).", "r²SCAN single point, in our DFT code (150 atoms): 65 s on one H100.", "r²SCAN relaxation of one of the parted halves, in our DFT code, 2 runs (75 atoms): 58 to 77 s each on 16 vCPUs (AMD EPYC).", "r²SCAN single point, in our DFT code, 2 runs (75 atoms): 454 to 763 s each on 16 vCPUs (AMD EPYC).", "PBEsol relaxation of a bulk crystal, in our DFT code (2 atoms): 10 s on 8 vCPUs (AMD EPYC).", "PBEsol relaxation of a bulk crystal, in our DFT code (5 atoms): 41 s on 16 vCPUs (Intel Xeon).", "PBEsol single point, in our DFT code, 2 runs (75 atoms): 242 to 605 s each on 16 vCPUs (AMD EPYC).", "RPBE relaxation of a bulk crystal, in our DFT code (2 atoms): 7 s on 8 vCPUs (AMD EPYC).", "RPBE relaxation of a bulk crystal, in our DFT code (5 atoms): 35 s on 16 vCPUs (Intel Xeon).", "RPBE single point, in our DFT code, 2 runs (75 atoms): 461 to 614 s each on 16 vCPUs (AMD EPYC).", "PBEsol single point, in our DFT code (150 atoms): 473 s on 32 vCPUs (AMD EPYC).", "RPBE single point, in our DFT code (150 atoms): 820 s on 32 vCPUs (Intel Xeon).", "r²SCAN transmission in our DFT code (300 atoms): 158 s on one H100.", "PBEsol transmission in our DFT code (300 atoms): 131 s on one H100.", "LAK transmission in our DFT code (300 atoms): 189 s on one H100."]}